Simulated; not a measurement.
{"formula": "K2Mg2SeS2", "space_group": "C2/m", "property": "effective masses", "method": {"name": "r²SCAN+rVV10 without spin–orbit coupling or phonons, as the bare bands' conductivity masses, averaged over each edge's carriers at 300 K", "program": "The DFT code and BoltzTraP2 26.3.1", "known_error": "In our tests against HSE06 with spin–orbit coupling, r²SCAN's mean masses were 8% off for the electrons of 12 semiconductors and 13% off for the holes of nine, which were mostly too light."}, "notes": ["A carrier's mass is the harmonic mean over directions.", "The distance to the next band is the least at one k-point, among the states within 0.1 eV of the edge.", "Coordinates of k are in the reciprocal axes of the conventional cell.", "The remaining notes are on the crystal's structure and ground state.", "The gap in r²SCAN+rVV10 is typically 20 to 30% too narrow, by our tests."], "structure": {"cell": {"a": 13.903, "b": 4.053, "c": 8.061, "beta": 124.34}, "sites": [["K", "4i", 0.4417, 0, 0.2377], ["Mg", "4i", 0.1973, 0, 0.317], ["Se", "2a", 0, 0, 0], ["S", "4i", 0.1826, 0, 0.6131]], "relaxed_in": "r²SCAN+rVV10", "starting_structure": "a calculated one from the Alexandria database"}, "values": {"electron_mass_mₑ": 0.33, "electron_masses_by_direction_mₑ": {"at 13° from the normal to the ab plane": 0.29, "at 13° from a": 0.36, "along b": 0.37}, "electron_density_of_states_mass_mₑ": 0.33, "effective_density_of_conduction_states_at_300_K_per_cm3": 4.7e+18, "conduction_bottom_at": "Γ", "distance_to_the_next_conduction_band_eV": 1.68, "hole_mass_mₑ": 1.2, "hole_masses_by_direction_mₑ": {"along b": 0.43, "at 27° from [101]": 17, "at 8° from [10−1]": 39}, "hole_density_of_states_mass_mₑ": 3.8, "effective_density_of_valence_states_at_300_K_per_cm3": 1.8e+20, "valence_top_at": "zone-boundary point k = (0, 0, 0.5)", "distance_to_the_next_valence_band_eV": 0.8}, "ground_state": {"method": "r²SCAN+rVV10", "program": "dft", "energy_above_hull_meV_per_atom": 42, "magnetic_order": "none"}, "run_times": {"this_property": ["r²SCAN+rVV10 single point with band energies, 2 runs (7 atoms, 48 k-points): 11 s (bands at 5 k-points) and 21 s (bands at 82 k-points) on 4 vCPUs (Intel Xeon).", "r²SCAN+rVV10 single point with band energies, 4 runs (7 atoms, 48 k-points): from 5 s (bands at 228 k-points) to 11 s (bands at 320 k-points) on 16 vCPUs (Intel Xeon), summing to 29 s.", "BoltzTraP2, band interpolation and Boltzmann transport (7 atoms, 2 bands, 529 irreducible k-points): 31 s on 4 vCPUs (AMD EPYC).", "Together these used 12 vCPU-minutes."]}}